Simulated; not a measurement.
{"title": "Surface group's replacement, on hydroxylated wurtzite ZnO(0001), with 5.6 bridging OH per nm²: AcOH replaces a surface OH with OAc, releasing H₂O", "sort": "surface group's replacement", "process": "Steps of this sort occur in a surface's treatment before or during atomic layer deposition. These molecules and this surface are one of many combinations that were calculated for comparison, and need not be a working process.", "equation": "OH* + AcOH → OAc* + H₂O", "notation": "A star marks what is bound to the surface.", "surface": "hydroxylated wurtzite ZnO(0001), with 5.6 bridging OH per nm²", "molecules": ["AcOH, acetic acid", "H₂O, water"], "series": [{"series": "on several surfaces: AcOH replaces a surface OH with OAc, releasing H₂O", "what_changes": "the surface", "here": "hydroxylated wurtzite ZnO(0001), with 5.6 bridging OH per nm²"}, {"series": "on hydroxylated wurtzite ZnO(0001), with 5.6 bridging OH per nm²: HY replaces a surface OH with Y, releasing H₂O", "what_changes": "the molecule HY", "here": "AcOH"}], "method": {"slab": "The slab was cut from the bulk crystal, with 4 bilayers, of which the lowest 2 are held. It has one OH for every two top Zn, at places that were sought with the learned potential PET-MAD and ranked in r²SCAN+rVV10. Its back has H on half of the O, which fills its bands. The cell has r²SCAN+rVV10's own lattice constants. The slab is undoped, so the field of the crystal's spontaneous polarisation isn't screened by carriers. For this record DFT relaxed all but the 54 held atoms of the slab's 114 (Zn₄₈H₁₂O₅₄), in a periodic cell of 11.17 by 11.17 Å at 120° (1.08 nm²) that is 30 Å high.", "dft": "Plane-wave PAW DFT in our DFT code, with a cutoff of 540 eV (around which the plane waves fade out), the Γ point alone, Gaussian smearing of 0.01 eV and a dipole correction. Each gas is one molecule in a box, at the same cutoff. Structures were converged on r²SCAN+rVV10's own forces, to 0.03 eV/Å unless a doubt says otherwise, by our optimiser, in which a learned potential only chooses the next point. Each energy is then a single point with a search for lower electronic states, magnetic ones included. The values in HSE06-D3(BJ), rev-vdW-DF2, RPBE and ωB97M-V are such single points on r²SCAN+rVV10's structures, and not those methods' own minima or saddles. RPBE has no dispersion term, so can put a state that dispersion binds, as it does a large adsorbed molecule, far too high.", "search": "Paths were searched with the potential PET-MAD (PET-MAD-S 1.6, learned from r²SCAN without spin), with D3(BJ) added. From 6 choices of reacting atoms it relaxed 160 poses with the bonds half made, tried to climb from 32 of them to saddles, and drove the bonds from 20 other starts, and found 17 paths, repeats included. The choices were of these sorts: in place of an OH bonded to three Zn, with the molecule's hydrogen going straight to the OH; in place of an OH bonded to three Zn, with the acid's other oxygen binding. A second learned potential made 167 further searches for saddles and relaxed 200 poses of the adsorbed gas. One of the lowest paths was then tried in DFT. A lower path, or another reaction altogether, may exist. Any barrier between the gas and the path's start wasn't searched for in DFT.", "zero_point_terms": "They are harmonic, from the vibrations of 19 atoms at and around the reacting bonds, with all the others held. Each is for r²SCAN+rVV10's own states, and needn't suit a method whose value is between others. None is given for a value whose free molecule isn't wholly among those atoms."}, "known_errors": ["This sort of step hasn't been checked against measurements. Where 17 of our saddles' energies from the gas were set against experiments, mostly for small molecules on silicon and metals, r²SCAN+rVV10 was off by 0.38 eV on average (70% of their mean size), and too low in 16. On the same structures the error was 0.30 eV (55%) in rev-vdW-DF2, 0.28 eV (51%) in RPBE.", "In 97 random steps of this kind, searched with one potential, a second search with twice the tries found a path more than 0.1 eV lower, or one with no barrier, in 16, where barriers averaged 0.9 eV. Three slower ones hadn't ended, and neither search can find a mechanism that wasn't among its routes.", "On our structures, mostly of non-metals, VASP's single points repeated 133 of r²SCAN+rVV10's barriers to 0.008 eV on average (1% of their mean size), and 159 reaction energies to 0.012 eV (1%). A finer k-mesh moved such values by under 0.01 eV on average (under 1%), and by 0.17 eV at most.", "Energies are electronic ones, extrapolated to no smearing, with no zero-point, thermal or entropy terms and no spin–orbit coupling. They hold for this slab and coverage, and the slab's size wasn't varied for this case."], "doubts": ["Some of these results are doubtful; see the notes after them."], "reacting_bonds": {"site_and_mechanism": "in place of an OH bonded to three Zn, with the acid's other oxygen binding", "bonds_to_form": ["H122–O106", "Zn92–O117"], "bonds_to_break": ["O118–H122"], "bonds_free_to_break_or_stay": ["Zn92–O106", "Zn94–O106", "Zn102–O106"]}, "outcome": "No barrier was found along this path. DFT followed it downhill to the reacted state. It starts 0.16 eV below the reactants apart, with the gas's nearest atom 3.0 Å from one of the surface's. The path's largest rise is from the path's end to the products apart.", "values": [{"quantity": "barrier from the path's start to its end"}, {"quantity": "largest rise"}, {"quantity": "reaction energy"}, {"quantity": "reaction energy before anything leaves"}, {"quantity": "desorption energy of what leaves"}], "notes": ["A separate search over sites and conformers found no product of this equation alone that lies more than 0.05 eV below this path's."], "states": {"about": "All of these are r²SCAN+rVV10's, unless a key names another method. An atom's number is its place in the cell, and a bonded neighbour is any atom within about 1.3 times the sum of the covalent radii, which at a saddle can be a mere contact. Energies count from the surface before the step, with any arriving gas far away. Stiff vibrations are the harmonic ones above 1300 cm⁻¹, of the atoms around the reacting bonds alone. A slab's gap and edges are those of the whole thin slab at its k-points, surface states and underside included, so they aren't the material's own. Where a molecule has no bound empty level, its LUMO is a state of its box. The dipole is the whole cell's, and is positive where its positive end is on top.", "in_order": [{"state": "the surface before the step", "is": "a minimum", "lengths_Å": {"Zn92–O106": 2.2, "Zn94–O106": 2.21, "Zn102–O106": 2.09}, "stiff_vibrations_per_cm": [3829, 3830, 3830], "bonded_neighbours_Å": {"Zn92": "O85 1.98, O83 2.05, O80 2.06, O106 2.20, O103 2.20", "Zn94": "O90 1.98, O80 2.05, O82 2.05, O105 2.20, O106 2.21", "Zn102": "O85 1.94, O90 1.94, O84 1.95, O106 2.09", "O106": "H112 0.96, Zn102 2.09, Zn92 2.20, Zn94 2.21"}, "bader_charges_e": {"Zn92": 1.34, "Zn94": 1.34, "Zn102": 1.29, "O106": -1.25}, "gap_eV": {"r²SCAN+rVV10": 1.57, "HSE06-D3(BJ)": 2.86}, "band_edges_from_the_vacuum_eV": {"r²SCAN+rVV10": {"highest_filled": -4.23, "lowest_empty": -2.67}, "HSE06-D3(BJ)": {"highest_filled": -4.99, "lowest_empty": -2.13}}, "dipole_e_Å": 0.35}, {"state": "the arriving gas", "is": "a molecule of C₂H₄O₂", "lengths_Å": {"O118–H122": 0.97}, "stiff_vibrations_per_cm": [1334, 1800, 3735], "bonded_neighbours_Å": {"O117": "C116 1.20", "O118": "H122 0.97, C116 1.36", "H122": "O118 0.97"}, "bader_charges_e": {"O117": -1.23, "O118": -1.15, "H122": 0.59}, "homo_lumo_gap_eV": {"r²SCAN+rVV10": 6.05, "HSE06-D3(BJ)": 7.23}}, {"state": "the path's start", "is": "no minimum, but the point from which DFT's free relaxation began, as the potential's search placed it", "energy_eV": -0.16, "lengths_Å": {"H122–O106": 3.64, "Zn92–O117": 4.95, "O118–H122": 0.97, "Zn92–O106": 2.19, "Zn94–O106": 2.23, "Zn102–O106": 2.1}}, {"state": "the path's end", "is": "a minimum", "energy_eV": -2.14, "lengths_Å": {"H122–O106": 0.97, "Zn92–O117": 2.01, "O118–H122": 1.97, "Zn92–O106": 3.63, "Zn94–O106": 3.73, "Zn102–O106": 2.02}, "stiff_vibrations_per_cm": [1402, 1553, 1628, 2162, 3643, 3839, 3845], "bonded_neighbours_Å": {"Zn92": "O85 1.94, O80 1.99, O83 2.01, O117 2.01", "Zn94": "O90 1.99, O82 2.02, O80 2.05, O118 2.12, O105 2.23", "Zn102": "O84 1.94, O90 1.94, O85 1.97, O106 2.02", "O106": "H122 0.97, H112 1.06, Zn102 2.02", "O117": "C116 1.26, Zn92 2.01", "O118": "C116 1.27, Zn94 2.12", "H122": "O106 0.97"}, "bader_charges_e": {"Zn92": 1.32, "Zn94": 1.35, "Zn102": 1.3, "O106": -1.26, "O117": -1.26, "O118": -1.29, "H122": 0.6}, "gap_eV": {"r²SCAN+rVV10": 1.64, "HSE06-D3(BJ)": 2.96}, "dipole_e_Å": -0.03, "other_bonds_since_the_reactants": "Zn94–O118 formed, and Zn92–O103 and Zn95–O103 parted"}, {"state": "the surface after the step", "is": "a minimum", "lengths_Å": {"Zn92–O117": 1.98}, "stiff_vibrations_per_cm": [1411, 1565, 3809, 3821], "bonded_neighbours_Å": {"Zn92": "O85 1.93, O80 1.98, O117 1.98, O83 2.00", "Zn94": "O90 2.00, O82 2.02, O80 2.04, O118 2.05", "Zn102": "O90 1.95, O84 1.97, O85 1.98, O103 2.03", "O117": "C116 1.26, Zn92 1.98", "O118": "C116 1.26, Zn94 2.05"}, "bader_charges_e": {"Zn92": 1.32, "Zn94": 1.34, "Zn102": 1.3, "O117": -1.27, "O118": -1.29}, "gap_eV": {"r²SCAN+rVV10": 1.64, "HSE06-D3(BJ)": 2.94}, "band_edges_from_the_vacuum_eV": {"r²SCAN+rVV10": {"highest_filled": -4.83, "lowest_empty": -3.2}, "HSE06-D3(BJ)": {"highest_filled": -5.66, "lowest_empty": -2.72}}, "dipole_e_Å": 0.0, "other_bonds_since_the_reactants": "Zn94–O118 and Zn102–O103 formed, and Zn92–O103 and Zn95–O103 parted"}, {"state": "the leaving gas", "is": "a molecule of H₂O", "lengths_Å": {"H122–O106": 0.96}, "stiff_vibrations_per_cm": [1641, 3810, 3913], "bonded_neighbours_Å": {"O106": "H112 0.96, H122 0.96", "H122": "O106 0.96"}, "bader_charges_e": {"O106": -1.14, "H122": 0.57}, "homo_lumo_gap_eV": {"r²SCAN+rVV10": 7.22, "HSE06-D3(BJ)": 7.97}}]}, "structures": {"about": "Positions in Å of the reacting groups and the atoms that hold them, with the vacuum along +z. The slab is periodic in its plane, so two bonded atoms may be printed a cell apart. The minima and saddles are r²SCAN+rVV10's.", "the path's start": "O80 1.80 6.41 14.97; O82 1.81 3.19 14.96; O83 1.81 9.64 14.97; O84 -3.78 6.42 14.97; O85 -1.05 8.03 14.60; O90 -1.04 4.82 14.61; Zn92 0.68 8.03 15.58; Zn94 0.68 4.80 15.58; Zn102 -1.86 6.43 15.33; O103 -0.30 9.65 16.70; O105 -0.29 3.22 16.70; O106 -0.30 6.44 16.72; H112 -0.44 6.52 17.67; C115 1.95 7.20 22.37; C116 1.57 6.99 20.93; O117 0.48 7.19 20.45; O118 2.61 6.52 20.21; H119 2.06 6.22 22.85; H120 1.18 7.76 22.88; H121 2.91 7.70 22.44; H122 2.28 6.40 19.30", "the path's end": "O80 1.82 6.32 14.85; O82 1.85 3.11 14.96; O83 1.77 9.74 14.97; O84 -3.87 6.47 14.86; O85 -0.95 8.02 14.76; O90 -0.99 4.90 14.72; Zn92 0.89 7.99 15.40; Zn94 0.79 4.71 15.59; Zn102 -1.99 6.45 15.34; O103 -1.90 9.14 17.33; O105 -0.29 3.10 16.68; O106 -1.87 6.64 17.35; H112 -1.87 7.69 17.46; C115 2.20 6.56 19.22; C116 1.46 6.67 17.90; O117 1.48 7.78 17.31; O118 0.85 5.63 17.50; H119 2.86 5.69 19.19; H120 1.47 6.38 20.01; H121 2.75 7.47 19.44; H122 -0.99 6.31 17.59"}, "notes_on_the_results": {"doubts": ["The old group bridged, but at the path's end O117 has no bond to Zn94 and Zn102. "]}, "run_times": ["search for the step's paths with the learned potential PET-MAD and D3(BJ) (122 atoms): 3,973 s on 16 vCPUs (AMD EPYC).", "first guesses at the step's saddles with the learned potential PET-MAD and D3(BJ) (122 atoms): 362 s on 16 vCPUs (AMD EPYC).", "searches for saddles and their ends with a learned potential, and not DFT, 3 runs (122 atoms): 30 to 128 s each on one shared H100.", "turning groups about their bonds, with no energies: 3 s on 4 vCPUs (AMD EPYC).", "relaxations with a learned potential, and not DFT, 2 runs (119 to 122 atoms): 43 to 51 s each on one shared H100.", "checks of the proposed structures with the learned potential PET-MAD and D3(BJ), 2 runs (122 atoms): 35 to 233 s each on 8 vCPUs (AMD EPYC, Intel Xeon).", "r²SCAN+rVV10 relaxation in our DFT code, with the learned potential PET-MAD choosing the steps, 9 runs (114 to 122 atoms): 48 to 444 s each on 16 vCPUs (AMD EPYC, Intel Xeon).", "r²SCAN+rVV10 single point in our DFT code, with a search for lower electronic states, 11 runs (114 to 122 atoms): 59 to 150 s each on 16 vCPUs (AMD EPYC, AMD EPYC 9755, Intel Xeon).", "r²SCAN+rVV10 relaxation of a molecule in our DFT code, with the learned potential PET-MAD choosing the steps, 2 runs (3 to 8 atoms): 23 to 24 s each on 8 vCPUs (AMD EPYC, Intel Xeon).", "r²SCAN+rVV10 single point of a molecule in our DFT code, with a search for lower electronic states, 2 runs (3 to 8 atoms): 23 to 24 s each on 8 vCPUs (AMD EPYC, Intel Xeon).", "r²SCAN+rVV10 search for saddles and their ends in our DFT code, with the learned potential PET-MAD choosing the steps (122 atoms): 641 s on 16 vCPUs (Intel Xeon).", "search for the lowest product with the learned potential PET-MAD and D3(BJ) (122 atoms): 281 s on 16 vCPUs (AMD EPYC).", "rev-vdW-DF2 single point of a molecule in our DFT code, with a search for lower electronic states, 2 runs (3 to 8 atoms): 19 to 34 s each on 8 vCPUs (AMD EPYC, Intel Xeon).", "RPBE single point of a molecule in our DFT code, with a search for lower electronic states, 2 runs (3 to 8 atoms): 10 to 18 s each on 8 vCPUs (AMD EPYC, Intel Xeon).", "HSE06-D3(BJ) single point of a molecule in our DFT code, with a search for lower electronic states, 2 runs (3 to 8 atoms): 26 to 32 s each on 8 vCPUs (AMD EPYC, Intel Xeon).", "ωB97M-V single point of a molecule in our DFT code, with a search for lower electronic states, 2 runs (3 to 8 atoms): 46 to 116 s each on 8 vCPUs (AMD EPYC 9755, Intel Xeon).", "rev-vdW-DF2 single point in our DFT code, with a search for lower electronic states (114 atoms): 60 s on 16 vCPUs (AMD EPYC).", "RPBE single point in our DFT code, with a search for lower electronic states (114 atoms): 37 s on 16 vCPUs (AMD EPYC).", "HSE06-D3(BJ) single point in our DFT code, with a search for lower electronic states (114 atoms): 17 s on one H200.", "ωB97M-V single point in our DFT code, with a search for lower electronic states (114 atoms): 24 s on one H200.", "rev-vdW-DF2 single points on 2 structures in our DFT code, with a search for lower electronic states (122 atoms): 118 s on 16 vCPUs (Intel Xeon).", "RPBE single points on 2 structures in our DFT code, with a search for lower electronic states (122 atoms): 68 s on 16 vCPUs (AMD EPYC).", "HSE06-D3(BJ) single points on 2 structures in our DFT code, with a search for lower electronic states (122 atoms): 32 s on one H100.", "ωB97M-V single points on 2 structures in our DFT code, with a search for lower electronic states (122 atoms): 53 s on one H100.", "r²SCAN+rVV10 force constants by finite differences in our DFT code, 3 runs (114 to 122 atoms): 647 to 2,419 s each on 16 vCPUs (AMD EPYC, Intel Xeon Platinum 8259CL).", "r²SCAN+rVV10 force constants by finite differences in our DFT code, 2 runs (3 to 8 atoms): 117 to 119 s each on 8 vCPUs (Intel Xeon)."]}